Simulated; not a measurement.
{"series": "added X (20.2 per nm², or 2 for each (1×1) cell of the unreconstructed face), on bare Mo(100)", "what_changes": "the halogen X", "about": "These values are gathered from the members' own records, and the series may have further members that aren't given here. A pair of members is compared in the methods that have both. The methods disagree on it if two put it in opposite orders, each by more than any stated margin, and it's otherwise too close to tell if one is within that margin. Signs are counted likewise. A percentage is null where the mean size is within the margin. Agreement between methods doesn't show that they're right.", "quantities": [{"quantity": "the mean energy of 1/2 X₂(g) → X(surface), in eV", "methods_and_checks": ["r²SCAN+rVV10, on the lowest structures that a search on learned potentials and DFT's relaxations found. A mean or a change counts from the starting surface. RPBE and rev-vdW-DF2 are single points on the r²SCAN+rVV10 structures and lattice, and of those only rev-vdW-DF2 has dispersion. The cell keeps the untreated lattice, so a modified layer can be strained. Energies have no zero-point, thermal or spin–orbit terms, and none is a barrier. Against measurements, r²SCAN+rVV10 overbound atoms on metals by a mean 12% of their bonds (28% for halogens), where RPBE erred by 5%, and its shifts of levels were off by 38%. Both missed our marks."], "members": [{"member": "F", "note": "Back bonds broken in the cell: 6. Added atoms that lie beneath a neighbour: 3. Atoms other than H, N, O, S and halogens that lie over 1.2 Å from the starting places that they best match: 1 Mo (up to 3.8 Å; 1 lifted by over 1.5 Å, and at most 3.2). New bonds among the surface's own atoms: 1 Mo–Mo. Its own record lists a doubt.", "r²SCAN+rVV10": -3.95, "RPBE": -3.34, "rev-vdW-DF2": -3.68}, {"member": "Cl", "note": "Back bonds broken in the cell: 21. Added atoms that lie beneath a neighbour: 5. Atoms other than H, N, O, S and halogens that lie over 1.2 Å from the starting places that they best match: 4 Mo (up to 8.2 Å; 4 lifted by over 1.5 Å, and at most 6.7). New bonds among the surface's own atoms: 5 Mo–Mo. Its own record lists a doubt.", "r²SCAN+rVV10": -2.17, "RPBE": -1.64, "rev-vdW-DF2": -1.97}], "agreement": {"margin": 0.03, "all methods": {"on_each_member's_sign": {"agree": 2, "disagree": 0}, "on_each_pair's_order": {"agree": 1, "disagree": 0}}, "RPBE against r²SCAN+rVV10": {"on_each_member's_sign": {"agree": 2, "disagree": 0}, "on_each_pair's_order": {"agree": 1, "disagree": 0}, "mean_difference": 0.57, "mean_absolute_difference_as_percent_of_the_mean_size": 18.6, "mean_absolute_difference_in_changes_between_members_as_percent_of_their_mean_size": 4.5}, "rev-vdW-DF2 against r²SCAN+rVV10": {"on_each_member's_sign": {"agree": 2, "disagree": 0}, "on_each_pair's_order": {"agree": 1, "disagree": 0}, "mean_difference": 0.235, "mean_absolute_difference_as_percent_of_the_mean_size": 7.7, "mean_absolute_difference_in_changes_between_members_as_percent_of_their_mean_size": 3.9}}}, {"quantity": "the change of the work function, in eV", "methods_and_checks": ["r²SCAN+rVV10, on the lowest structures that a search on learned potentials and DFT's relaxations found. A mean or a change counts from the starting surface. RPBE and rev-vdW-DF2 are single points on the r²SCAN+rVV10 structures and lattice, and of those only rev-vdW-DF2 has dispersion. The cell keeps the untreated lattice, so a modified layer can be strained. Energies have no zero-point, thermal or spin–orbit terms, and none is a barrier. Against measurements, r²SCAN+rVV10 overbound atoms on metals by a mean 12% of their bonds (28% for halogens), where RPBE erred by 5%, and its shifts of levels were off by 38%. Both missed our marks. A rebuilt layer's shift of levels depends on the structure that its search ended in, which all the methods share. In 76 such layers a second search moved it by a mean 22% (0.24 eV) in r²SCAN+rVV10, and by up to 2 eV, with a change of sign. It moved 78 plain overlayers' shifts by a mean 4%, and seven of those by 0.05 to 0.5 eV."], "members": [{"member": "F", "note": "Its own record lists a doubt.", "r²SCAN+rVV10": 2.28, "RPBE": 2.14, "rev-vdW-DF2": 1.99}, {"member": "Cl", "note": "Its own record lists a doubt.", "r²SCAN+rVV10": 1.04, "RPBE": 1.05, "rev-vdW-DF2": 0.83}], "agreement": {"margin": 0.03, "all methods": {"on_each_member's_sign": {"agree": 2, "disagree": 0}, "on_each_pair's_order": {"agree": 1, "disagree": 0}}, "RPBE against r²SCAN+rVV10": {"on_each_member's_sign": {"agree": 2, "disagree": 0}, "on_each_pair's_order": {"agree": 1, "disagree": 0}, "mean_difference": -0.065, "mean_absolute_difference_as_percent_of_the_mean_size": 4.5, "mean_absolute_difference_in_changes_between_members_as_percent_of_their_mean_size": 12.1}, "rev-vdW-DF2 against r²SCAN+rVV10": {"on_each_member's_sign": {"agree": 2, "disagree": 0}, "on_each_pair's_order": {"agree": 1, "disagree": 0}, "mean_difference": -0.25, "mean_absolute_difference_as_percent_of_the_mean_size": 15.1, "mean_absolute_difference_in_changes_between_members_as_percent_of_their_mean_size": 6.5}}}, {"quantity": "the energy to take off MoX₄(g), in eV", "methods_and_checks": ["r²SCAN+rVV10. Each value is one local removal from the lowest structure that a search found, with ligands from within 5 Å. What stays behind was only relaxed, so a value is an upper bound, and can jump by several eV between members with the atom that was within reach and how well its hole heals. All the methods share those structures, so their agreement doesn't make such a jump a trend in etching. None has been checked against a measurement. RPBE and rev-vdW-DF2 are single points on the r²SCAN+rVV10 structures and lattice, and of those only rev-vdW-DF2 has dispersion. The cell keeps the untreated lattice, so a modified layer can be strained. Energies have no zero-point, thermal or spin–orbit terms, and none is a barrier."], "members": [{"member": "F", "note": "Bonds cut: 3 Mo–F. It had 4 of its 4 ligands already. Its own record lists a doubt.", "r²SCAN+rVV10": 2.16, "RPBE": 0.75, "rev-vdW-DF2": 1.95}, {"member": "Cl", "note": "Bonds cut: 3 Mo–Mo and 7 Mo–Cl. It had 4 of its 4 ligands, but by the net change it left 2 of those behind, and took 2 from other atoms. With the rest in its lowest known form it would be 3.74 eV in r²SCAN+rVV10, by a run with a doubt. Its own record lists a doubt.", "r²SCAN+rVV10": 4.41, "RPBE": 3.14, "rev-vdW-DF2": 4.32}], "agreement": {"margin": 0.03, "all methods": {"on_each_member's_sign": {"agree": 2, "disagree": 0}, "on_each_pair's_order": {"agree": 1, "disagree": 0}}, "RPBE against r²SCAN+rVV10": {"on_each_member's_sign": {"agree": 2, "disagree": 0}, "on_each_pair's_order": {"agree": 1, "disagree": 0}, "mean_difference": -1.34, "mean_absolute_difference_as_percent_of_the_mean_size": 40.8, "mean_absolute_difference_in_changes_between_members_as_percent_of_their_mean_size": 6.2}, "rev-vdW-DF2 against r²SCAN+rVV10": {"on_each_member's_sign": {"agree": 2, "disagree": 0}, "on_each_pair's_order": {"agree": 1, "disagree": 0}, "mean_difference": -0.15, "mean_absolute_difference_as_percent_of_the_mean_size": 4.6, "mean_absolute_difference_in_changes_between_members_as_percent_of_their_mean_size": 5.3}}}]}